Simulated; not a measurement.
{"formula": "HfVCo", "space_group": "Imma", "property": "optical response and colour of a metal", "method": {"name": "r²SCAN", "program": "dft", "known_error": "In our tests on 21 metals, its reflectance near 633 nm missed the measured one by 4 percentage points in the median, but by 19 to 28 in copper, TiN and AuAl₂, and in an earlier test by 38 in VN."}, "notes": ["The spectrum is that of independent particles, without local fields or spin–orbit coupling. The free electrons' damping isn't calculated, but taken as 0.1 eV. The transitions between bands are smeared by 0.1 eV, and their lifetimes, which would smooth peaks and dips, are left out.", "A reflectance is a flat surface's at normal incidence, and the colour is that of its mirror reflection in daylight. They and ε are means over polarisations. The film is free-standing and has that mean ε, and the sunlight is AM1.5G. The sphere is far smaller than the wavelength, and a value for a range is a mean over photon energy.", "The lowest plasmon is taken as the first energy at which ε₁ rises through zero with an ε₂ under 2, or under 5 if that zero is sharp. The strongest peak of energy loss can lie far higher. Over 8 eV ε₁ often grazes zero, so the plasmon can be many eV wide, and another zero could have counted. Its energy hasn't been tested against measurement.", "The remaining notes are on the crystal's structure and ground state.", "r²SCAN puts the magnetic metals Cr, Fe and Co too low in energy beside many of their compounds, so one that has been made can seem unstable, most of all where that element is among its competing phases."], "values": {"unscreened_plasma_energy_of_free_electrons_eV": 3.54, "least_unscreened_plasma_energy_over_polarisations_eV": 3.27, "polarisation_of_plasmon_and_onset": "along a", "lowest_plasmon_eV": 19.51, "interband_onset_eV": null, "reflectance_percent": {"450 nm": 58, "550 nm": 60, "633 nm": 61, "650 nm": 61}, "permittivity_at_633_nm": {"ε1": -1.2, "ε2": 30}, "interband_ε2": {"0.5 eV": 62, "0.75 eV": 46, "1 eV": 45, "1.25 eV": 45, "1.5 eV": 38, "2 eV": 29, "3 eV": 19, "5 eV": 9.2}, "plasmonic_quality_−ε1/ε2_at_633_nm": 0.04, "colour_CIELAB": {"L*": 82, "a*": 1, "b*": 2, "C*": 2}, "sunlight_absorbed_by_an_opaque_piece_percent": 38, "daylight_through_a_10_nm_film_percent": 16, "width_of_hyperbolic_range_eV": 0.0, "absorption_of_a_small_sphere_in_water_um2_per_um3": {"400 to 700 nm": 11, "700 to 1350 nm": 3.3}, "mean_interband_ε2_from_800_to_2500_nm": 46}, "structure": {"cell": {"a": 4.852, "b": 5.139, "c": 7.016}, "sites": [["Hf", "4e", 0, 0.25, 0.6247], ["V", "4c", 0.25, 0.25, 0.25], ["Co", "4a", 0, 0, 0]], "relaxed_in": "r²SCAN", "starting_structure": "a calculated one from the Alexandria database"}, "ground_state": {"method": "r²SCAN", "program": "dft", "energy_above_hull_meV_per_atom": 60, "magnetic_order": "none"}, "notes_on_the_results": {"notes": ["The free electrons' plasma energy is 3.54 eV (3.9 along a, 3.3 along b and 3.5 along c). The plasmon is given for light polarised along a, where the crystal conducts best. That polarisation's ε₁ first rises through zero at 0.78 eV, but with an ε₂ of 42 that is too damped to count as a plasmon. The lowest zero that is sharp, or has little loss, is the plasmon at 19.51 eV.", "For light polarised along a, the ε₂ of the transitions between bands is already over 1 at 0.3 eV, the lowest energy that is looked at, so no onset is given. A clear window, in which it stays under 1 just above the plasmon, is looked for only where the plasmon lies under 5 eV.", "At 633 nm, by axis, ε is −7.6 + 28i along a, 0.91 + 28i along b and 3.0 + 34i along c. Depending on the polarisation, it reflects 64% along a, 59% along b and 61% along c, a contrast of 5 points.", "The absorption of a small sphere of it in water has no strong, clear peak between 0.5 and 5 eV, but rises to 58 μm² per μm³ by 5 eV. The sphere's plasmon needs ε₁ near −3.5 and a small ε₂.", "From 1.24 eV to 2.17 eV, ε₁ is negative for one polarisation and positive for another, and that is the widest of several such stretches. But to count as hyperbolic it has to be larger in size than ε₂ in both, and no such range is 0.05 eV wide. Within that stretch it comes nearest at 1.75 eV, where ε is −5.7 + 35i along a, −1.7 + 33i along b and 6.0 + 36i along c."]}, "run_times": {"this_property": ["r²SCAN single point with independent-particle optics (6 atoms, 9×9×9 k-mesh, 116 bands, k·p interpolation between the k-points): 75 s on 4 vCPUs (AMD EPYC)."]}}